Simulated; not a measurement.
{"formula": "SrNiReO6", "space_group": "C2", "property": "refractive index and optical absorption", "method": {"name": "r²SCAN+U by independent particles, moved to HSE06's gap, without excitons, local fields, phonons or spin–orbit coupling", "program": "dft", "known_error": "We have no test on magnets, and in our tests on 54 other crystals with direct gaps over 1.2 eV, it missed the refractive index measured below the gap by 3% on average."}, "notes": ["In a magnet one shift for all transitions is crude, and those within an ion's own shell, which colour many such crystals, are missing. If p, d or f levels of Re form a band edge, spin–orbit coupling mixes them, which can brighten a weak or forbidden transition, though not one that parity forbids, and can shrink the spread between polarisations.", "The onsets share the error of HSE06's gap. In our tests on 44 magnetic insulators of 3d metals, HSE06 missed the measured gap, mostly an edge of absorption, by 0.7 eV on average, and was usually too wide.", "Coordinates of k are in the reciprocal axes of the conventional cell.", "The remaining notes are on the crystal's structure and ground state.", "In our tests on oxides, the gap in r²SCAN with a U missed measured ones by 0.5 eV on average, and was about as often too wide as too narrow.", "r²SCAN+U can choose the wrong magnetic order, or give one to a crystal that really has none."], "caution": "The crystal's structure or ground state is in some doubt; see the notes after the results.", "values": {"refractive_index_at_long_wavelengths": 2.26, "electronic_permittivity": 5.12, "refractive_index_at_589_nm": 2.41, "refractive_index_at_589_nm_by_polarisation": {"at 21° from c": 2.19, "at 23° from a": 2.48, "along b": 2.54}, "birefringence_at_long_wavelengths": 0.265, "birefringence_at_589_nm": 0.353, "abbe_number": 9.6, "onset_of_direct_absorption_at_1_per_μm_eV": 2.8, "onset_above_band_gap_eV": 0.18, "onset_of_direct_absorption_at_10_per_μm_eV": 3.38, "direct_absorption_at_589_nm_per_μm": 0, "efficiency_of_an_ideal_solar_cell_0.5_μm_thick_by_direct_absorption_percent": 5.1}, "structure": {"cell": {"a": 5.205, "b": 8.668, "c": 5.317, "beta": 92.24}, "sites": [["Sr", "2a", 0, 0, 0], ["Ni", "2b", 0, 0.6777, 0.5], ["Re", "2b", 0, 0.3395, 0.5], ["O", "4c", 0.1162, 0.5144, 0.696], ["O", "4c", 0.1731, 0.2141, 0.7203], ["O", "4c", 0.1975, 0.8264, 0.6847]], "relaxed_in": "r²SCAN+U (U = 2.4 eV on Ni)", "starting_structure": "a calculated one from the Alexandria database"}, "ground_state": {"method": "r²SCAN+U", "program": "dft", "energy_above_hull_meV_per_atom": 87, "magnetic_order": "ferromagnetic", "kind_of_order_is_decided_in_this_method": false}, "notes_on_the_results": {"notes": ["Every transition is moved up by 1.36 eV, which makes the least direct gap 2.79 eV, as in HSE06. The band gap in HSE06 is 2.62 eV, and without phonons nothing is absorbed between the two.", "The transition across r²SCAN+U's least direct gap, at a point near k = (0.11, 0.98, 0.49), is weak: its Kane energy 2|p|²/m is 0.05 eV, as a mean over polarisations. The first transition at that point whose mean Kane energy is 1 eV or more lies 1.96 eV higher.", "Some polarisation reaches 1 per μm at 2.79 eV, and at 2.89 eV all of them do, a spread of 0.10 eV. The first polarisation lies at 13° from a and the last perpendicular to the ab plane, 79° apart.", "Up to 10 eV, the mean ε₂, smoothed by 0.1 eV, has peaks of 0.61 at 2.9 eV, 6.9 at 4.4 eV and 6.7 at 5.4 eV.", "Sunlight (AM1.5G) offers 4.8 mA/cm² above the band gap of 2.62 eV, of which a film 500 nm thick on a mirror, with no reflection at its front, absorbs 2.4 by direct transitions. With only the radiative loss of a perfect absorber with that gap, a film's efficiency would be 5.1%.", "The remaining notes are on the crystal's structure and ground state.", "The magnetic order is undecided, since the lowest states are too close to rank with confidence.", "The gap depends on the order: in r²SCAN+U and on the same k-points, another state, with opposed spins and no net moment, has a gap that is 0.11 eV wider."]}, "run_times": {"this_property": ["HSE06 single point with band energies (9 atoms, 63 k-points, bands at 9 k-points, spin-polarised): 34 s on 16 vCPUs (Intel Xeon).", "r²SCAN+U single point with independent-particle optics (9 atoms, 384 k-points, 192-point k-mesh for the optics, 82 bands, k·p interpolation between the k-points, spin-polarised): 50 s on 16 vCPUs (Intel Xeon).", "r²SCAN+U single point with independent-particle optics (9 atoms, 384 k-points, 1 k-point for the optics, 28 empty bands, spin-polarised): 60 s on 16 vCPUs (Intel Xeon).", "Together these used 38 vCPU-minutes."]}}